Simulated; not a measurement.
{"formula": "BaLaCuO2(BO3)", "space_group": "P4bm", "property": "surface energy and band edges", "of": {"face": "(1 0 1)", "terminations": ["O, with BaLa at 0.21 Å beneath it as cut", "O, with CuB at 0.30 Å beneath it as cut"]}, "method": {"name": "r²SCAN on a slab", "program": "dft"}, "notes": ["The cut breaks 15.3 Ba–O (2.81 to 3.21 Å), 7.7 La–O (2.52 to 2.53 Å), 3.8 Cu–O (1.96 to 1.99 Å) and 1.9 B–O (1.39 Å) bonds per nm², for the two new faces together.", "The slab's two sides differ, so its energy and stress are their means, and any pair of numbers is in the order of the terminations.", "The slab is bare and stoichiometric. A learned potential (PET-OMat) chose its cut and starting positions, from which r²SCAN relaxed it, with its middle held.", "The remaining notes are on the crystal's structure and ground state.", "r²SCAN can choose the wrong magnetic order, or give one to a crystal that really has none."], "caution": "Some of these results are doubtful; see the notes after them.", "values": {"mean_surface_energy_J_per_m2": null, "ionisation_energy_eV": null, "electron_affinity_eV": null}, "structure": {"cell": {"a": 5.564, "c": 7.543}, "sites": [["Ba", "2a", 0, 0, 0], ["La", "2a", 0, 0, 0.4951], ["Cu", "2b", 0.5, 0, 0.2656], ["B", "2b", 0.5, 0, 0.7666], ["O", "2b", 0.5, 0, 0.9502], ["O", "4c", 0.1541, 0.6541, 0.6791], ["O", "4c", 0.2519, 0.7519, 0.284]], "relaxed_in": "r²SCAN", "starting_structure": "a measured one from the Crystallography Open Database", "slab": {"atoms": 90, "thickness_A": 22.4, "surface_cell": {"a": 5.56, "b": 9.37, "gamma": 90.0}}}, "ground_state": {"method": "r²SCAN", "program": "dft", "energy_above_hull_meV_per_atom": 0, "magnetic_order": "antiferromagnetic"}, "notes_on_the_results": {"notes": ["The slab, or the cell that it's set against, may not have kept the crystal's state of spins and orbitals, since the slab has under a quarter of that cell's gap. So its figures are unreliable, and none is given as a value.", "The remaining notes are on the crystal's structure and ground state.", "Without a U, the gap in r²SCAN of a compound with moments on an open d shell can be several times too narrow."], "on_the_method": {"known_error": "None applies, since it gives no value."}}, "run_times": {"this_property": ["The learned potential PET-OMat, first guess at the structure, which DFT may not use (18 atoms): 11 s on 4 vCPUs (Intel Xeon).", "The learned potential PET-OMat, screening and relaxations of candidate slabs, 4 runs (at most 96 atoms): from 85 s (1 face) to 4.3 min (12 faces) on 16 vCPUs, summing to 9.8 min.", "r²SCAN single point, 24 runs (spin-polarised): from 25 s (18 atoms, 180 k-points) to 17 min (108 atoms, 40 k-points, cell with vacuum) on 16 vCPUs (AMD EPYC), summing to 1.8 h.", "r²SCAN single point, 2 runs (spin-polarised, cell with vacuum): 11 min (108 atoms, 40 k-points) and 13 min (90 atoms, 60 k-points) on 32 vCPUs (AMD EPYC).", "r²SCAN relaxation in a fixed cell, 9 runs (spin-polarised, cell with vacuum): from 86 s (36 atoms, 12 k-points, 7 steps) to 15 min (108 atoms, 21 k-points, 7 steps) on 16 vCPUs (AMD EPYC), summing to 49 min.", "HSE06 single point with band energies (18 atoms, 32 k-points, bands at 1 k-point, spin-polarised): 70 s on 16 vCPUs (AMD EPYC).", "r²SCAN single point with band energies, 2 runs (18 atoms, bands at 1 k-point, spin-polarised): 18 s (32 k-points) and 27 s (72 k-points) on 4 vCPUs (AMD EPYC).", "r²SCAN single point with band energies, 2 runs (spin-polarised, cell with vacuum): 3.3 min (54 atoms, 24 k-points, bands at 29 k-points) and 17 min (90 atoms, 60 k-points, bands at 22 k-points) on 16 vCPUs (AMD EPYC).", "HSE06 single point, unfinished (72 atoms, 8 k-points, spin-polarised, cell with vacuum): 5.0 h on 32 vCPUs (AMD EPYC).", "HSE06 single point, unfinished (54 atoms, 12 k-points, spin-polarised, cell with vacuum): 10 h on 16 vCPUs (AMD EPYC).", "HSE06 single point (36 atoms, 9 k-points, spin-polarised, cell with vacuum): 35 min on 16 vCPUs (AMD EPYC).", "Together these used 393 vCPU-hours.", "These runs were for 6 cuts of its faces together."]}}